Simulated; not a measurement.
{"formula": "Ir4Ga3Al", "space_group": "P4/mmm", "property": "plasma frequency and Fermi velocity", "method": {"name": "r²SCAN", "program": "The DFT code and BoltzTraP2 26.3.1", "known_error": "In our tests on 28 metals, its plasma frequencies missed the measured ones by 13% in the median and were mostly too high, most of all in the magnets Fe and FeSn, at 1.7 and 2.6 times the measured."}, "notes": ["BoltzTraP2 interpolated the bands from 7920 irreducible k-points. The sums over the Fermi surface are at 300 K, without spin–orbit coupling. The plasma frequency is Drude's, unscreened. All electrons are taken to have one mean free path λ, which isn't calculated. Correlations that make electrons heavier are left out."], "values": {"plasma_frequency_eV": 4.24, "rms_fermi_velocity_1e5_m_per_s": 6.41, "resistivity_times_mean_free_path_1e-16_ohm_m2": 21.8, "lowest_plasma_frequency_eV": 4.1, "highest_plasma_frequency_eV": 4.31, "resistivity_times_mean_free_path_along_best_axis_1e-16_ohm_m2": 21.0, "resistivity_times_mean_free_path_along_worst_axis_1e-16_ohm_m2": 23.7}, "structure": {"cell": {"a": 3.016, "c": 12.086}, "sites": [["Ir", "2g", 0, 0, 0.1261], ["Ir", "2g", 0, 0, 0.377], ["Ga", "1c", 0.5, 0.5, 0], ["Ga", "2h", 0.5, 0.5, 0.2511], ["Al", "1d", 0.5, 0.5, 0.5]], "relaxed_in": "r²SCAN", "starting_structure": "a calculated one from the Alexandria database"}, "ground_state": {"method": "r²SCAN", "program": "dft", "energy_above_hull_meV_per_atom": 11, "magnetic_order": "none"}, "notes_on_the_results": {"notes": ["The plasma frequency is 4.31 eV in the ab plane and 4.10 along c, with a root mean square of 4.24. On their own k-mesh, these sums have 0.23 states per eV and atom at the Fermi level.", "The resistivity times λ is 21.0 × 10⁻¹⁶ Ω m² in the ab plane and 23.7 along c, with a harmonic mean of 21.8."]}, "run_times": {"this_property": ["r²SCAN single point with band energies, 2 runs (8 atoms, 392 k-points): 15 s (bands at 84 k-points) and 21 s (bands at 198 k-points) on 4 vCPUs (AMD EPYC).", "r²SCAN single point with band energies, 14 runs (8 atoms, 392 k-points): from 10 s (bands at 459 k-points) to 25 s (bands at 1,584 k-points) on 16 vCPUs (AMD EPYC), summing to 4.0 min.", "BoltzTraP2, band interpolation and Boltzmann transport, 5 runs (8 atoms): from 19 s (8 bands, 84 irreducible k-points) to 97 s (10 bands, 2,976 irreducible k-points) on 4 vCPUs (Intel Xeon), summing to 3.4 min.", "BoltzTraP2, band interpolation and Boltzmann transport (8 atoms, 10 bands, 7,920 irreducible k-points): 7.3 min on 32 vCPUs (AMD EPYC).", "Together these used 5.2 vCPU-hours."]}}